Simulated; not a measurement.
{"formula": "YIr6Ge3Si", "space_group": "P-6m2", "property": "relaxed structure and formation energy", "method": {"name": "r²SCAN", "program": "our DFT code", "known_error": "On alloys and other crystals with few anions or none in our tests, it missed measured formation enthalpies by 0.05 eV per atom and volumes by 1.5% on average. Its competing phases and elements may have used any of our builds. Put on one zero, their energies agreed within 0.13 meV per atom in nine of ten, but about one magnetic run in fifty ended in another state."}, "notes": ["A learned potential took the relaxation's first steps, and DFT finished it. No distortion of lower symmetry was looked for, except any that an order of spins or orbitals brings, so the crystal may be unstable against one.", "In our tests the cohesive energies of 22 transition metals missed by 0.4 eV per atom on average, and a compound carries its elements' errors in proportion.", "The states at the Fermi level are averaged over about 0.1 eV.", "A label such as Ir1 counts that element's sites, in the structure's order.", "The formation energy is relative to hcp Y (ferromagnetic in r²SCAN, unlike the real metal; the moments lower that metal by about 40 meV per Y atom), fcc Ir, diamond Ge and diamond Si.", "Our list of phases has no other structure of this formula, so none was compared."], "values": {"formation_energy_eV_per_atom": -0.664, "energy_above_hull_meV_per_atom": 0, "cohesive_energy_eV_per_atom": 6.41, "band_gap_eV": 0.0, "states_at_fermi_level_per_eV_per_atom": 0.32, "unenhanced_sommerfeld_coefficient_mJ_per_K2_per_mol_of_atoms": 0.76, "density_g_per_cm3": 14.62, "volume_Å3_per_atom": 15.37, "magnetic_order": "none", "formation_energy_with_spin_orbit_eV_per_atom": -0.635, "band_gap_with_spin_orbit_eV": 0.0, "states_at_fermi_level_with_spin_orbit_per_eV_per_atom": 0.33, "dimensions_of_bonding": 3, "is_polar": false, "nearest_neighbours_Å": {"Ir–Si": 2.43, "Ir–Ge": 2.44, "Y–Ge": 3.07}, "neighbours": {"Y": "6 Ge at 3.07 Å and 6 Ir at 3.15 Å", "Ir1": "1 Si at 2.43 Å, 4 Ge at 2.57 Å and 6 Ir (4 at 2.88 and 2 at 2.91 Å)", "Ir2": "2 Ge at 2.44 Å, 2 Si at 2.52 Å, 6 Ir (2 at 2.81 and 4 at 2.88 Å) and 2 Y at 3.15 Å", "Ge": "6 Ir (2 at 2.44 and 4 at 2.57 Å), 2 Ge at 2.97 Å and 2 Y at 3.07 Å", "Si": "9 Ir (3 at 2.43 and 6 at 2.52 Å) [tricapped trigonal prism]"}, "shortest_distances_of_other_pairs_Å": {"Y–Y": 3.86, "Si–Si": 3.86}, "lowest_mixture_of_other_formulas": [{"formula": "Y5Ir19Ge12", "space_group": "P-62m", "share_of_atoms": 0.468, "formation_energy_eV_per_atom": -0.672, "structure_is_by_analogy": true}, {"formula": "Y2Ir12Si7", "space_group": "P-3", "share_of_atoms": 0.273, "formation_energy_eV_per_atom": -0.911, "structure_is_from": "Alexandria"}, {"formula": "IrGe", "space_group": "Pnma", "share_of_atoms": 0.234, "formation_energy_eV_per_atom": -0.335, "structure_is_from": "the Materials Project"}, {"formula": "Ir", "share_of_atoms": 0.026}], "energy_above_that_mixture_meV_per_atom": -23}, "structure": {"cell": {"a": 7.113, "c": 3.858}, "sites": [["Y", "1a", 0, 0, 0], ["Ir", "3j", 0.5303, 0.4697, 0], ["Ir", "3k", 0.2018, 0.7982, 0.5], ["Ge", "3k", 0.8058, 0.1942, 0.5], ["Si", "1c", "1/3", "2/3", 0]], "relaxed_in": "r²SCAN", "before_relaxation": {"source": "a guess, made by putting other elements into another crystal's structure, and relaxing or resizing it with learned potentials", "space_group": "P-6m2", "cell": {"a": 7.095, "c": 3.882}, "sites": [["Y", "1a", 0, 0, 0], ["Ir", "3j", 0.5307, 0.4693, 0], ["Ir", "3k", 0.202, 0.798, 0.5], ["Ge", "3k", 0.8053, 0.1947, 0.5], ["Si", "1c", "1/3", "2/3", 0]]}}, "notes_on_the_results": {"notes": ["The values with spin–orbit coupling rest on a further run, with no atom moved. All the others leave it out. In our tests on six compounds, our DFT code and VASP differed by 0.01 eV per atom on average in the coupling's effect on the formation energy. The coupling's change in the states at the Fermi level is only rough, above all near a band's edge, since its tetrahedra aren't corrected for the bands' curvature.", "The hull is built from a list of measured and predicted phases of these elements, in the same method. Most of those were relaxed by a learned potential and then loosely by DFT, which in a few left the potential's cell as it was. Where a further search of such a phase's structure and magnetic order ended lower and lowers the hull, that result counts.", "The relaxed crystal is itself among the listed phases, one built by analogy with a form of LaIr₆Ge₃Si.", "No lower state came from starting with parallel spins."]}, "run_times": {"relaxation_and_ground_state": ["The learned potential PET-MAD, first guess at the structure, which DFT may not use (11 atoms): 16 s on 4 vCPUs (AMD EPYC).", "Our DFT code, r²SCAN single point, 5 runs (11 atoms): from 11 s (225 k-points, light settings) to 25 s (637 k-points) on 4 vCPUs (AMD EPYC), summing to 91 s.", "Our DFT code, r²SCAN relaxation (11 atoms, 270 k-points, 5 steps): 14 s on 16 vCPUs (AMD EPYC).", "Our DFT code, r²SCAN single point with band energies (11 atoms, 360 k-points, bands at 128 k-points): 16 s on 16 vCPUs (AMD EPYC).", "Our DFT code, r²SCAN single point with density of states (11 atoms, 128 k-points, 1,024-point k-mesh for the density of states): 28 s on 4 vCPUs (AMD EPYC).", "Our DFT code, r²SCAN+SOC single point with density of states (11 atoms, 128 k-points, 1,024-point k-mesh for the density of states): 32 s on 16 vCPUs (AMD EPYC).", "Together these used 26 vCPU-minutes."]}}